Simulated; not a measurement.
{"formula": "SrCa2AsN", "space_group": "P4/mmm", "property": "relaxed structure and formation energy", "method": {"name": "r²SCAN", "program": "dft", "known_error": "On compounds other than oxides and halides in our tests, it missed measured formation enthalpies by 0.06 eV per atom and volumes by 1.6% on average. Its competing phases and elements may have used any of our builds. Put on one zero, their energies agreed within 0.13 meV per atom in nine of ten, but about one magnetic run in fifty ended in another state."}, "notes": ["A learned potential took the relaxation's first steps, and DFT finished it. No distortion of lower symmetry was looked for, except any that an order of spins or orbitals brings, so the crystal may be unstable against one.", "The hull is built from a list of measured and predicted phases of these elements, in the same method. Most of those were relaxed by a learned potential and then loosely by DFT, which in a few left the potential's cell as it was.", "Our list of phases has no other structure of this formula, so none was compared."], "caution": "Some of these results are doubtful; see the notes after them.", "structure": {"cell": {"a": 4.767, "c": 5.061}, "sites": [["Sr", "1a", 0, 0, 0], ["Ca", "2e", 0, 0.5, 0.5], ["As", "1c", 0.5, 0.5, 0], ["N", "1b", 0, 0, 0.5]], "relaxed_in": "r²SCAN", "before_relaxation": {"source": "a calculated one from the Alexandria database", "space_group": "P4/mmm", "cell": {"a": 4.797, "c": 5.101}, "sites": [["Sr", "1a", 0, 0, 0], ["Ca", "2e", 0, 0.5, 0.5], ["As", "1c", 0.5, 0.5, 0], ["N", "1b", 0, 0, 0.5]]}}, "values": {"formation_energy_eV_per_atom": -1.199, "energy_above_hull_meV_per_atom": 32, "cohesive_energy_eV_per_atom": 3.92, "band_gap_eV": 0.66, "gap_is_direct": true, "least_direct_gap_eV": 0.66, "density_g_per_cm3": 3.71, "volume_Å3_per_atom": 23.01, "magnetic_order": "none", "dimensions_of_bonding": 3, "is_polar": false, "nearest_neighbours_Å": {"Ca–N": 2.38, "Sr–N": 2.53, "Sr–As": 3.37}, "neighbours": {"Sr": "2 N at 2.53 Å (180° apart) and 4 As at 3.37 Å [SrN₂As₄ octahedron]", "Ca": "2 N at 2.38 Å (180° apart), 4 Ca at 3.37 Å, 4 Sr at 3.48 Å and 4 As at 3.48 Å [CaN₂As₄ octahedron, uneven bonds, angles 87 to 93°]", "As": "4 Sr at 3.37 Å and 8 Ca at 3.48 Å", "N": "4 Ca at 2.38 Å and 2 Sr at 2.53 Å"}, "lowest_mixture_of_other_formulas": [{"formula": "Ca3AsN", "space_group": "Pnma", "share_of_atoms": 0.667, "formation_energy_eV_per_atom": -1.296, "structure_is_from": "the Materials Project"}, {"formula": "Sr3AsN", "space_group": "Pnma", "share_of_atoms": 0.333, "formation_energy_eV_per_atom": -1.1, "structure_is_by_analogy": true}], "energy_above_that_mixture_meV_per_atom": 32}, "notes_on_the_results": {"notes": ["With a gap as narrow as this crystal's, r²SCAN can put the wrong valley lowest, as it does in Ge.", "Through its 4 As and 2 N, Sr shares faces with 8 Ca, edges with 4 Sr, and corners with 6 Sr (Sr–N/As–Sr 180°) and 16 Ca. Through its 4 As and 2 N, Ca shares faces with 4 Sr and 4 Ca, edges with 4 Ca, and corners with 8 Sr and 14 Ca (Ca–N/As–Ca 122 to 180°).", "The formation energy is relative to fcc Sr (ferromagnetic in r²SCAN, unlike the real metal; the moments lower that metal by about 8 meV per Sr atom), fcc Ca, black As (not its usual form) and N₂ molecules.", "No moments survive from a start with parallel spins.", "The band gap is direct, at Γ.", "At its size, the gap in r²SCAN is typically 20 to 40% too narrow, by our tests, and can be under half the real one."]}, "run_times": {"relaxation_and_ground_state": ["The learned potential PET-MAD, first guess at the structure, which DFT may not use (5 atoms): 9 s on 4 vCPUs (AMD EPYC).", "r²SCAN single point, 2 runs (5 atoms): 8 s (5×5×5 k-mesh, spin-polarised) and 8 s (320 k-points) on 4 vCPUs (AMD EPYC).", "r²SCAN relaxation (5 atoms, 150 k-points, 3 steps): 9 s on 4 vCPUs (AMD EPYC).", "r²SCAN single point with band energies, 2 runs (5 atoms, 192 k-points): 6 s (bands at 3 k-points) and 18 s (bands at 113 k-points) on 4 vCPUs (AMD EPYC).", "Together these used 3.9 vCPU-minutes."]}}